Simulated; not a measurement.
{"formula": "Ba3(BO3)As", "space_group": "P6_3/mmc", "property": "effective masses", "method": {"name": "r²SCAN without spin–orbit coupling or phonons, as the bare bands' conductivity masses, averaged over each edge's carriers at 300 K", "program": "The DFT code and BoltzTraP2 26.3.1", "known_error": "In our tests against HSE06 with spin–orbit coupling, r²SCAN's mean masses were 8% off for the electrons of 12 semiconductors and 13% off for the holes of nine, which were mostly too light."}, "notes": ["A carrier's mass is the harmonic mean over directions.", "The distance to the next band is the least at one k-point, among the states within 0.1 eV of the edge.", "The remaining notes are on the crystal's structure and ground state.", "The gap in r²SCAN is typically 20 to 30% too narrow, by our tests."], "values": {"electron_mass_mₑ": 1.1, "electron_masses_by_direction_mₑ": {"in the ab plane": 1.8, "along c": 0.61}, "electron_density_of_states_mass_mₑ": 1.9, "effective_density_of_conduction_states_at_300_K_per_cm3": 6.6e+19, "conduction_bottom_at": "Γ", "distance_to_the_next_conduction_band_eV": 0.0, "hole_mass_mₑ": 0.77, "hole_masses_by_direction_mₑ": {"in the ab plane": 4.7, "along c": 0.29}, "hole_density_of_states_mass_mₑ": 3.8, "effective_density_of_valence_states_at_300_K_per_cm3": 1.8e+20, "valence_top_at": "K", "distance_to_the_next_valence_band_eV": 0.25}, "structure": {"cell": {"a": 5.535, "c": 13.911}, "sites": [["Ba", "2b", 0, 0, 0.25], ["Ba", "4f", "1/3", "2/3", 0.6021], ["B", "2c", "1/3", "2/3", 0.25], ["As", "2a", 0, 0, 0], ["O", "6h", 0.4781, 0.9562, 0.25]], "relaxed_in": "r²SCAN", "starting_structure": "a measured one from the Crystallography Open Database"}, "ground_state": {"method": "r²SCAN", "program": "dft", "energy_above_hull_meV_per_atom": 0, "magnetic_order": "none"}, "notes_on_the_results": {"notes": ["Two bands meet at the conduction bottom."]}, "run_times": {"this_property": ["r²SCAN single point with band energies (16 atoms, 32 k-points, bands at 20 k-points): 11 s on 4 vCPUs (AMD EPYC).", "r²SCAN single point with band energies, 5 runs (16 atoms, 32 k-points): from 10 s (bands at 139 k-points) to 21 s (bands at 320 k-points) on 16 vCPUs (AMD EPYC), summing to 87 s.", "BoltzTraP2, band interpolation and Boltzmann transport (16 atoms, 8 bands, 610 irreducible k-points): 23 s on 4 vCPUs (Intel Xeon).", "Together these used 25 vCPU-minutes."]}}